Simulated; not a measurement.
{"formula": "Mn3IrGe", "space_group": "P2_13", "property": "electric field gradients and quadrupole couplings", "method": {"name": "r²SCAN", "program": "dft", "known_error": "These runs use the DFT code's usual PAW data, as the ground state did."}, "notes": ["The gradients are for atoms at rest. Vzz is the tensor's principal value of largest size. A coupling is the size of eQVzz/h, for the isotope's tabulated quadrupole moment Q (Stone, IAEA, INDC(NDS)-0833, 2021).", "Spin–orbit coupling is left out, which can move the gradients at and beside Ir. In our tests it moved some heavy elements' by next to nothing, and Bi's in Bi₂Se₃ by over half.", "The remaining notes are on the crystal's structure and ground state.", "A non-collinear magnetic order, of which none was calculated, may be lower.", "r²SCAN can give a metal moments that are too large, or that the real one lacks, and can choose the wrong order.", "r²SCAN's large moments on Mn made several metals' volumes over 5% too large in our tests."], "caution": "Some of these results are doubtful; see the notes after them.", "values": {"sites": {"Mn": {"Vzz_1e21_V_per_m2": 4.68, "asymmetry": 0.65, "isotope": "55Mn", "quadrupole_coupling_size_MHz": 37.4, "highest_NQR_line_MHz": 10.5}, "Ir": {"Vzz_1e21_V_per_m2": 6.81, "asymmetry": 0.93, "Vzz_axis": "at 80° to its shortest bond (to Ge)", "isotope": "191Ir", "quadrupole_coupling_size_MHz": 134, "highest_NQR_line_MHz": 76.2}, "Ge": {"Vzz_1e21_V_per_m2": 3.86, "asymmetry": 0.31, "isotope": "73Ge", "quadrupole_coupling_size_MHz": 18.3, "highest_NQR_line_MHz": 3.02}}}, "structure": {"cell": {"a": 6.638}, "sites": [["Mn", "12b", 0.0472, 0.1314, 0.7937], ["Ir", "4a", 0.5642, 0.5642, 0.5642], ["Ge", "4a", 0.1891, 0.1891, 0.1891]], "relaxed_in": "r²SCAN", "starting_structure": "a calculated one from the Materials Project"}, "ground_state": {"method": "r²SCAN", "program": "dft", "energy_above_hull_meV_per_atom": 0, "magnetic_order": "ferrimagnetic", "kind_of_order_is_decided_in_this_method": false}, "notes_on_the_results": {"notes": ["By Löwdin's projections in the DFT code, Ir's d orbitals hold 8.20 electrons, and dxy + dx²−y² − (dxz + dyz)/2 − dz² is +0.03, with z along the axis of Vzz. These counts move charge from anions to cations, so they compare only between sites with like neighbours, and to about 0.03 electron. A positive imbalance makes Vzz more positive, but uneven p orbitals, which aren't counted, often outweigh it.", "The gradient at Ir is less sure than the known error says.", "At Mn and Ge, a coarser mesh of k-points may change the gradient by up to a quarter, or by 0.04 × 10²¹ V/m² where it is small.", "The gradients are those of the magnetic state, whose order, uneven filling of the orbitals or slight distortion can give a site a gradient or an asymmetry that the structure's symmetry forbids. Where it makes a site's atoms differ, the largest is given. Vzz runs from +3.63 to +4.68 at Mn. An NQR line leaves out the hyperfine field of that order, which would split it.", "Where the asymmetry is near 1, Vzz's sign and axis say little.", "The remaining notes are on the crystal's structure and ground state.", "The magnetic order is undecided, since the lowest states are too close to rank with confidence.", "In its magnetic order, a distortion strains the crystal by up to 1.6% and shifts atoms by up to 0.07 Å, which is averaged out in the structure that is given."]}, "run_times": {"this_property": ["r²SCAN single point with electric field gradients (20 atoms, 640 k-points, spin-polarised): 3.4 min on 16 vCPUs (Intel Xeon).", "r²SCAN single point with electric field gradients on a coarser k-mesh as a check (20 atoms, 336 k-points, spin-polarised): 2.2 min on 16 vCPUs (Intel Xeon).", "r²SCAN single point (20 atoms, 432 k-points, spin-polarised): 4.0 min on 16 vCPUs (AMD EPYC).", "Together these used 2.6 vCPU-hours."]}}